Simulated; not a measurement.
{"formula": "Al2SbAs", "space_group": "P-4m2", "property": "a dopant's or impurity's charge states, levels and formation energy", "of": {"defect": "Ta on Al's site"}, "series": ["Guests on Al's site in Al2SbAs (P-4m2)", "Ta on Al's site in different crystals"], "results": {"r²SCAN+rVV10": {"method": {"name": "r²SCAN+rVV10 supercell at one k-point, searched from several starting structures in PBEsol, corrected for its size, and set against HSE06's band edges, with the energies of the states that are stable or nearly so from a larger supercell of 96 atoms at four k-points", "program": "VASP 6.6.1 for the supercells and the alignment of the band edges, and our DFT code for the host's permittivities, gap in HSE06 and competing phases, with our own scripts for the search, the relaxations and the size correction", "known_error": "As it's run here, against 33 measured levels of 4d and 5d metals on a site (21 in Si or Ge), this method was 0.18 eV off on average, or 14% of the gap (35% at worst), and mostly too high, where guessing mid-gap is 26% off. Any that it didn't find in the gap (5) count as at its edge. That passed our mark. The tests of the method as it's run here weren't blind: the calculation, and our rules for which values count, were refined after results on those cases had been seen, though nothing was fitted to them. Formation energies were checked only for 8 interstitial 3d metals in Si, and were 0.43 eV (16%) from measured ones on average, and mostly too low.", "formation_energies": "They are VASP's, all raised by 0.03 eV, which is our DFT code's difference from it on single points at a charge of +1, each with its own elements. That is because VASP's PAW files here are lighter."}, "values": {"host_band_gap_in_HSE06_eV": 1.33, "stable_charges": [2, 1, 0], "transition_levels": [{"charges": "+2/+1", "above_valence_band_eV": 0.21, "below_conduction_band_eV": 1.12}, {"charges": "+1/0", "above_valence_band_eV": 0.67, "below_conduction_band_eV": 0.66}], "formation_energy_with_fermi_level_at_valence_band_top_eV": {"+2": 2.0, "+1": 2.21, "0": 2.88, "-1": 4.59}, "formation_energy_with_fermi_level_in_mid_gap_eV": 2.88, "growth_for_these_energies": {"favours_the_defect": "most", "chemical_potentials_from_elements_at_0_K_eV": {"Ta": -0.44, "Al": -0.34}, "in_equilibrium_with": ["the phases into which the crystal would decompose, in its place", "solid AlAs from the Materials Project", "solid TaAs from the Materials Project"]}, "unpaired_electrons": {"+2": 0, "+1": 1, "0": 2}, "capture_of_a_carrier": {"check_of_the_relaxation_energy": {"method": "r²SCAN+rVV10 in VASP, on its own structures, corrected for each cell's size", "in_the_first_supercell_at_one_k_point_eV": 0.13, "in_96_atoms_with_four_k_points_eV": 0.11}, "charge_before": 0, "captures": "hole", "zero_phonon_line_eV": 0.67, "relaxation_energy_eV": 0.13, "mean_phonon_energy_meV": 31, "huang_rhys_factor": 4.4, "classical_barrier_to_nonradiative_capture_eV": 0.54, "emission_peak_if_radiative_eV": 0.54, "emission_width_at_300_K_eV": 0.21}}, "bader_charges": {"method": "Bader's partition of r²SCAN+rVV10's density in our DFT code, on VASP's structures and spins, in units of e. They are usually much smaller than formal charges.", "by_the_cell's_charge": {"+2": {"guest": 1.39, "atom_that_it_replaces": 1.99, "nearest_neighbours": [{"element": "Sb", "count": 2, "mean_charge": -1.4, "in_the_perfect_crystal": -1.91}, {"element": "As", "count": 2, "mean_charge": -1.7, "in_the_perfect_crystal": -2.06}]}, "+1": {"guest": 1.28, "atom_that_it_replaces": 1.99, "nearest_neighbours": [{"element": "Sb", "count": 2, "mean_charge": -1.52, "in_the_perfect_crystal": -1.91}, {"element": "As", "count": 2, "mean_charge": -1.79, "in_the_perfect_crystal": -2.06}]}, "0": {"guest": 1.13, "atom_that_it_replaces": 1.99, "nearest_neighbours": [{"element": "Sb", "count": 2, "mean_charge": -1.63, "in_the_perfect_crystal": -1.91}, {"element": "As", "count": 2, "mean_charge": -1.87, "in_the_perfect_crystal": -2.06}]}}}, "second_code": {"method": "Our DFT code repeated the stable states in r²SCAN+rVV10 as single points on VASP's structures and spins, with its own PAW files and its own energies of the elements. It then searched each for a lower electronic state, with the spin free and the atoms held. The structures, the band edges, any change in a larger supercell and any hydrogen-like estimate are taken from the first calculation, so those aren't checked.", "levels_above_valence_band": {"(+2/+1)": {"VASP_eV": 0.21, "dft_eV": 0.21, "difference_as_percent_of_the_gap": 0.2}, "(+1/0)": {"VASP_eV": 0.67, "dft_eV": 0.67, "difference_as_percent_of_the_gap": -0.2}}, "formation_energy_from_the_elements_in_mid_gap": {"VASP_eV": 2.75, "dft_eV": 2.77, "difference_as_percent": 0.9}, "search_by_charge": {"+2": "It found no state more than 0.05 eV lower.", "+1": "It found no state more than 0.05 eV lower.", "0": "It found no state more than 0.05 eV lower."}}, "g0w0": {"method": "Our DFT code ran G₀W₀ from r²SCAN, without spin–orbit coupling, on the host's own cell, with a k-mesh of 4×4×3, and on the defect's closed shells, with the supercell's 48 sites and one k-point. A closed shell's quasiparticle gives the level with the atoms held, and our own code corrects that for the cell's size, taking its charge as a point. VASP's energy of the relaxation that follows is added where an electron leaves, and subtracted where one arrives. A level that takes several electrons at once is the mean of its steps. These levels weren't converged in the cell's size or checked against measurements, and a d or f level can depend strongly on the functional from which G₀W₀ starts.", "host's_gap_eV": 1.6, "levels": {"(+2/+1)": {"r²SCAN+rVV10's_level_as_percent_of_HSE06's_gap": 16, "G₀W₀'s_level_above_its_valence_band_eV": 0.34, "as_percent_of_its_gap": 21, "steps": [{"from_charge": 2, "to_charge": 1, "G₀W₀'s_level_with_the_atoms_held_eV": 0.33, "r²SCAN+rVV10's_relaxation_energy_eV": 0.1, "change_in_a_larger_supercell_eV": 0.12}]}}}}, "HSE06": {"method": {"name": "HSE06 supercell at one k-point, with the atoms relaxed from where r²SCAN+rVV10 left them after a search in PBEsol, and corrected for its size, with r²SCAN+rVV10's changes of energy in a larger supercell of 96 atoms at four k-points", "program": "Our DFT code, after the semilocal runs in VASP 6.6.1, with our own scripts for the search, the relaxations and the size correction", "known_error": "As it's run here, against 33 measured levels of 4d and 5d metals on a site (21 in Si or Ge), this method was 0.12 eV off on average, or 10% of the gap (32% at worst), and mostly too high, where guessing mid-gap is 26% off. Any that it didn't find in the gap (6) count as at its edge. That passed our mark. The tests of the method as it's run here weren't blind: the calculation, and our rules for which values count, were refined after results on those cases had been seen, though nothing was fitted to them."}, "values": {"host_band_gap_eV": 1.34, "stable_charges": [2, 1, 0], "transition_levels": [{"charges": "+2/+1", "above_valence_band_eV": 0.06, "below_conduction_band_eV": 1.28}, {"charges": "+1/0", "above_valence_band_eV": 0.58, "below_conduction_band_eV": 0.76}], "capture_of_a_carrier": {"check_of_the_relaxation_energy": {"method": "r²SCAN+rVV10 in VASP, on its own structures, corrected for each cell's size", "in_the_first_supercell_at_one_k_point_eV": 0.11, "in_96_atoms_with_four_k_points_eV": 0.1}, "charge_before": 1, "captures": "electron", "zero_phonon_line_eV": 0.76, "relaxation_energy_eV": 0.12, "mean_phonon_energy_meV": 32, "huang_rhys_factor": 3.7, "classical_barrier_to_nonradiative_capture_eV": 0.85, "emission_peak_if_radiative_eV": 0.64, "emission_width_at_300_K_eV": 0.2}}}, "DD-RSH-CAM": {"method": {"name": "DD-RSH-CAM supercell at one k-point, with the atoms relaxed from where r²SCAN+rVV10 left them after a search in PBEsol, and corrected for its size, with r²SCAN+rVV10's changes of energy in a larger supercell of 96 atoms at four k-points", "program": "Our DFT code, after the semilocal runs in VASP 6.6.1, with our own scripts for the search, the relaxations and the size correction", "known_error": "As it's run here, against 31 measured levels of 4d and 5d metals on a site (21 in Si or Ge), this method was 0.17 eV off on average, or 13% of the gap (32% at worst), and mostly too high, where guessing mid-gap is 25% off. Any that it didn't find in the gap (6) count as at its edge. That passed our mark. It gave no value for 2 more. The tests of the method as it's run here weren't blind: the calculation, and our rules for which values count, were refined after results on those cases had been seen, though nothing was fitted to them."}, "values": {"host_band_gap_eV": 1.42, "stable_charges": [2, 1, 0], "transition_levels": [{"charges": "+2/+1", "above_valence_band_eV": 0.07, "below_conduction_band_eV": 1.35}, {"charges": "+1/0", "above_valence_band_eV": 0.57, "below_conduction_band_eV": 0.86}], "capture_of_a_carrier": {"check_of_the_relaxation_energy": {"method": "r²SCAN+rVV10 in VASP, on its own structures, corrected for each cell's size", "in_the_first_supercell_at_one_k_point_eV": 0.11, "in_96_atoms_with_four_k_points_eV": 0.1}, "charge_before": 1, "captures": "electron", "zero_phonon_line_eV": 0.86, "relaxation_energy_eV": 0.12, "mean_phonon_energy_meV": 32, "huang_rhys_factor": 3.8, "classical_barrier_to_nonradiative_capture_eV": 1.12, "emission_peak_if_radiative_eV": 0.74, "emission_width_at_300_K_eV": 0.2}}}}, "agreement": "The functionals r²SCAN+rVV10, HSE06 and DD-RSH-CAM agree that this defect can turn positive (a donor level), and that it is stable at a charge of +2, +1 and 0. A level counts here however deep it is, and needn't dope the crystal. Of the levels that can be compared, (+2/+1) differs most: r²SCAN+rVV10, HSE06 and DD-RSH-CAM put it 16%, 4% and 5% of the way up their gaps, and differ by 12% of the gap. These results aren't independent: the hybrids start from r²SCAN+rVV10's structures and spins, or from each other's, and try no other charge, and r²SCAN+rVV10 takes HSE06's band edges.", "formation_energy_from_the_elements_in_mid_gap": {"about": "The guest comes from its element at 0 K, and any atom that it replaces returns to its own, so no compound limits their chemical potentials. The Fermi level is in the middle of HSE06's gap, and each method has its own lowest charge there. The elements have r²SCAN's structures and magnetic orders in each method, but for weak moments and moves worth under 0.05 eV, and any change that r²SCAN found in a larger supercell is added in each. Unless it's noted otherwise, the r²SCAN and rev-vdW-DF2 values are VASP's, shifted by our DFT code's difference from it on single points in r²SCAN. The HSE06 value comes from the same code and supercells as its levels, with no dispersion forces. The rev-vdW-DF2 value comes from single points in VASP on r²SCAN's structures and spins, at each charge within 0.5 eV of the lowest in r²SCAN. HSE06's and rev-vdW-DF2's formation energies haven't been checked against measurements. The charge in mid-gap is +1 in r²SCAN+rVV10, 0 in HSE06, +1 in rev-vdW-DF2. HSE06's value rests on elemental Ta, and a hybrid is poorly suited to a metal with partly filled d bands.", "r²SCAN+rVV10": {"program": "VASP, shifted towards our DFT code", "charge": 1, "energy_eV": 2.77}, "HSE06": {"program": "our DFT code", "charge": 0, "energy_eV": 2.77, "by_charge_with_fermi_level_at_valence_band_top_eV": {"+2": 2.12, "+1": 2.18, "0": 2.77}}, "rev-vdW-DF2": {"program": "VASP, shifted towards our DFT code", "charge": 1, "energy_eV": 2.96}, "agreement": {"on_the_sign": "they agree", "spread_eV": 0.19, "spread_as_percent_of_the_mean_size": 7}}, "explaining_quantities": {"about": "These are for the first supercell, and the charges that came out stable, except those whose energy is only an estimate. Each functional relaxes from the last one's structure, and stops once it's predicted to gain under 8 meV more (16 in r²SCAN, after its first step), so distances may be a few hundredths of an Å off its own minimum, or still the last one's. One k-point can split bonds that should be equal, by as much as 6% for a soft centre in a narrow gap, and so a splitting of that size doesn't show a real distortion. A guest's move off its site may be false too. Orbitals are Kohn–Sham ones at the supercell's one k-point, which misses the band edges, and count from that functional's own valence-band top with no correction for the cell's charge, so they aren't transition levels. The nearest atoms needn't all be bonded.", "host_band_edges_on_r²SCAN+rVV10's_structure_with_the_mean_potentials_aligned": {"r²SCAN+rVV10": {"valence_band_top_eV": 0.0, "conduction_band_bottom_eV": 1.02}, "HSE06": {"valence_band_top_eV": -0.25, "conduction_band_bottom_eV": 1.08}}, "host_static_permittivity_in_r²SCAN_principal_values": [11.1, 11.1, 11.2], "r²SCAN+rVV10": {"moments_and_shares": "within VASP's atomic spheres", "nearest_atoms_of_the_replaced_atom_Å": {"As": [2.49, 2.5], "Sb": [2.63, 2.63]}, "by_charge": {"+2": {"nearest_atoms_Å": {"As": [2.51, 2.52], "Sb": [2.67, 2.67]}, "guest_off_its_site_Å": 0.09, "largest_move_of_a_host_atom_Å": 0.1, "the_cell's_moment_μB": 0, "highest_filled_orbital": {"eV": -0.4, "percent_on_the_guest": 2}, "lowest_empty_orbital": {"eV": 0.41, "percent_on_the_guest": 76}}, "+1": {"nearest_atoms_Å": {"As": [2.53, 2.54], "Sb": [2.71, 2.71]}, "guest_off_its_site_Å": 0.19, "largest_move_of_a_host_atom_Å": 0.14, "the_cell's_moment_μB": 1, "moment_on_the_guest_μB": 0.67, "highest_filled_orbital": {"eV": 0.08, "percent_on_the_guest": 74}, "lowest_empty_orbital": {"eV": 0.69, "percent_on_the_guest": 78}}, "0": {"nearest_atoms_Å": {"As": [2.57, 2.58], "Sb": [2.71, 2.72]}, "guest_off_its_site_Å": 0.1, "largest_move_of_a_host_atom_Å": 0.13, "the_cell's_moment_μB": 2, "moment_on_the_guest_μB": 1.23, "highest_filled_orbital": {"eV": 0.47, "percent_on_the_guest": 76}, "lowest_empty_orbital": {"eV": 1.37, "percent_on_the_guest": 34}}}}, "HSE06": {"moments_and_shares": "Hirshfeld's and Voronoi's, in our DFT code", "nearest_atoms_of_the_replaced_atom_Å": {"As": [2.5, 2.5], "Sb": [2.62, 2.62]}, "by_charge": {"+2": {"nearest_atoms_Å": {"As": [2.49, 2.5], "Sb": [2.66, 2.67]}, "guest_off_its_site_Å": 0.11, "largest_move_of_a_host_atom_Å": 0.09, "the_cell's_moment_μB": 0, "highest_filled_orbital": {"eV": -0.44, "percent_on_the_guest": 1}, "lowest_empty_orbital": {"eV": 0.81, "percent_on_the_guest": 53}}, "+1": {"nearest_atoms_Å": {"As": [2.52, 2.52], "Sb": [2.69, 2.69]}, "guest_off_its_site_Å": 0.18, "largest_move_of_a_host_atom_Å": 0.12, "the_cell's_moment_μB": 1, "moment_on_the_guest_μB": 0.81, "highest_filled_orbital": {"eV": -0.07, "percent_on_the_guest": 48}, "lowest_empty_orbital": {"eV": 1.13, "percent_on_the_guest": 55}}, "0": {"nearest_atoms_Å": {"As": [2.55, 2.55], "Sb": [2.7, 2.71]}, "guest_off_its_site_Å": 0.13, "largest_move_of_a_host_atom_Å": 0.12, "the_cell's_moment_μB": 2, "moment_on_the_guest_μB": 1.5, "highest_filled_orbital": {"eV": 0.37, "percent_on_the_guest": 54}, "lowest_empty_orbital": {"eV": 1.71, "percent_on_the_guest": 16}}}}, "DD-RSH-CAM": {"moments_and_shares": "Hirshfeld's and Voronoi's, in our DFT code", "nearest_atoms_of_the_replaced_atom_Å": {"As": [2.5, 2.5], "Sb": [2.62, 2.62]}, "by_charge": {"+2": {"nearest_atoms_Å": {"As": [2.5, 2.5], "Sb": [2.67, 2.67]}, "guest_off_its_site_Å": 0.11, "largest_move_of_a_host_atom_Å": 0.1, "the_cell's_moment_μB": 0, "highest_filled_orbital": {"eV": -0.44, "percent_on_the_guest": 1}, "lowest_empty_orbital": {"eV": 0.92, "percent_on_the_guest": 51}}, "+1": {"nearest_atoms_Å": {"As": [2.52, 2.53], "Sb": [2.69, 2.69]}, "guest_off_its_site_Å": 0.18, "largest_move_of_a_host_atom_Å": 0.13, "the_cell's_moment_μB": 1, "moment_on_the_guest_μB": 0.82, "highest_filled_orbital": {"eV": -0.16, "percent_on_the_guest": 46}, "lowest_empty_orbital": {"eV": 1.22, "percent_on_the_guest": 54}}, "0": {"nearest_atoms_Å": {"As": [2.55, 2.56], "Sb": [2.71, 2.71]}, "guest_off_its_site_Å": 0.12, "largest_move_of_a_host_atom_Å": 0.12, "the_cell's_moment_μB": 2, "moment_on_the_guest_μB": 1.52, "highest_filled_orbital": {"eV": 0.24, "percent_on_the_guest": 52}, "lowest_empty_orbital": {"eV": 1.78, "percent_on_the_guest": 15}}}}}, "structure": {"host": {"relaxed_in": "r²SCAN+rVV10", "relaxed_by": "our DFT code", "cell": {"a": 4.179, "c": 5.918}, "sites": [["Al", "2g", 0, 0.5, 0.2691], ["Sb", "1a", 0, 0, 0], ["As", "1c", 0.5, 0.5, 0.5]], "starting_structure": "an ordered model of a disordered alloy, made by putting other elements into a structure from the Materials Project or the Crystallography Open Database and relaxing it with the learned potential PET-OMat"}, "defect_in_r²SCAN+rVV10": {"supercell_vectors_Å": [[-4.179, -8.358, -5.918], [4.179, -8.358, 5.918], [-8.358, 4.179, 5.918]], "the_16_nearest_atoms_from_the_guest_by_charge_Å": {"+2": [["As", -2.16, -0.01, 1.27], ["As", 2.16, -0.01, 1.29], ["Sb", 0.01, -2.07, -1.69], ["Sb", 0.0, 2.07, -1.69], ["Al", -2.09, 2.13, 2.65], ["Al", 2.08, 2.14, 2.68], ["Al", -2.1, -2.15, 2.66], ["Al", 2.09, -2.15, 2.68], ["Al", -0.01, 4.19, -0.02], ["Al", 0.0, -4.2, -0.03], ["Al", 4.26, -0.01, -0.13], ["Al", -4.27, -0.01, -0.14], ["Al", -2.15, 2.06, -3.31], ["Al", -2.15, -2.07, -3.31], ["Al", 2.14, 2.07, -3.32], ["Al", 2.15, -2.08, -3.34]], "+1": [["As", -2.23, -0.02, 1.21], ["As", 2.22, 0.0, 1.23], ["Sb", 0.01, -2.07, -1.76], ["Sb", 0.01, 2.07, -1.76], ["Al", -2.1, 2.12, 2.55], ["Al", 2.1, -2.13, 2.58], ["Al", -2.11, -2.15, 2.56], ["Al", 2.1, 2.14, 2.58], ["Al", -0.01, 4.18, -0.16], ["Al", 0.02, -4.18, -0.16], ["Al", 4.27, 0.0, -0.22], ["Al", -4.29, 0.0, -0.23], ["Al", -2.11, 2.07, -3.38], ["Al", -2.11, -2.07, -3.39], ["Al", 2.11, 2.07, -3.4], ["Al", 2.1, -2.07, -3.41]], "0": [["As", -2.2, -0.01, 1.32], ["As", 2.2, 0.0, 1.34], ["Sb", 0.01, -2.1, -1.71], ["Sb", 0.01, 2.11, -1.72], ["Al", -2.13, 2.1, 2.64], ["Al", -2.12, -2.12, 2.64], ["Al", 2.13, -2.11, 2.66], ["Al", 2.13, 2.11, 2.67], ["Al", 0.0, 4.16, -0.08], ["Al", 0.02, -4.16, -0.08], ["Al", 4.23, 0.01, -0.09], ["Al", -4.24, -0.01, -0.12], ["Al", -2.1, 2.09, -3.3], ["Al", -2.1, -2.1, -3.3], ["Al", 2.1, -2.09, -3.31], ["Al", 2.11, 2.09, -3.31]]}}}, "notes": {"on all the methods": ["Charges from +2 to −4 were calculated, in a supercell of 48 atoms whose images lie 11.1 Å apart. There, at one mean-value k-point, away from Γ, VASP relaxed 68 defect structures with PBEsol, and then, with r²SCAN+rVV10, the best at each charge that the defect held. A relaxation stops, often at its first step in the second functional, once it is predicted to gain under 4 meV more in the first or 8 meV in the second (16 after its first step), and that gain is counted. One that runs out of steps may have up to 50 meV left. The size correction (after Kumagai and Oba) uses a static permittivity of 11.1 to 11.2 by axis. Of the structures in PBEsol, 24 began from random distortions, at charges of +2, +1, 0 and −1. Where PBEsol left other forms near the best there, the lowest few were relaxed in r²SCAN+rVV10 too. Last, three in PBEsol began from the best structure of a nearby charge. That stage found no clearly lower state that is counted.", "Only the nearest neighbours are listed, so longer bonds may be left out.", "Every value leaves out spin–orbit coupling, which in r²SCAN+rVV10 narrows the host's gap by 0.17 eV (17%). It is strong in the 5d shell of Ta, so any level or spin that involves that shell is less sure.", "The host was relaxed with its symmetry kept. On a coarser k-mesh that both codes took, VASP's gap with the supercell's PAW files differs from our DFT code's in HSE06 by +0.025 eV (+1.9%), and in DD-RSH-CAM by +0.101 eV (+7.2%). The conduction-band bottom is set by our DFT code's gap, so depths below it from VASP's cells would change by as much against VASP's own.", "DD-RSH-CAM's share of exact exchange comes from the electronic permittivity in r²SCAN, and wasn't made self-consistent. Fitted to the screening in the random-phase approximation on r²SCAN's bands, its inverse range is 1.17 Å⁻¹.", "The search can still miss a lower structure. In 91 settled defects of a random sample, twelve further random starting structures at each charge that they held lowered the least energy at some Fermi level by over 0.1 eV in 11, in r²SCAN's first supercell. The median of those falls was 0.4 eV (17% of the gap), and the largest 1.9 eV. Counting unstable charges too, 27 of 424 states fell by over 0.1 eV. This record's values include no such further random structures.", "To scale any error here, 0.1 eV is 7.5% of this crystal's gap in HSE06. The tests and other runs of ours that the methods' notes cite mostly used earlier builds of the programs."], "on r²SCAN+rVV10": ["Aligned by the mean electrostatic potential, HSE06's valence-band top lies 0.25 eV below r²SCAN+rVV10's, and its conduction-band bottom 0.06 eV above r²SCAN+rVV10's, whose gap is 1.02 eV with the supercell's settings. Unless it is said below, a deep level stays put while those edges move, so its depth changes by that edge's shift.", "With r²SCAN+rVV10, VASP also relaxed the states that are stable or nearly so in a larger supercell, of 96 atoms whose images lie 14.5 Å apart, and corrected them likewise. That changed their energies by −0.07 eV at +2, +0.05 eV at +1 and +0.05 eV at 0. In that cell they and the perfect crystal were last relaxed with four k-points in place of one, which by itself changed their energies by up to 0.07 eV. The results include those changes, while the structures and the relaxation that follows a capture are the first cell's. Any other charge takes the change of the nearest one that was repeated. Counting from the valence-band top, the first cell alone gave (+2/+1) at 0.09 eV; (+1/0) at 0.68 eV. A still larger cell might move (+2/+1) by up to as much again, either way.", "No negative state was found to be stable in the gap (though the crossing (0/−1) lies only 0.37 eV inside the conduction band).", "At a charge of +2, it has 2 As at 2.51 Å and 2 Sb at 2.67 Å, where Al had 2 As at 2.50 Å and 2 Sb at 2.63 Å. At a charge of +1, with one unpaired electron and 83% of the atoms' spin on one Ta, it has 2 As at 2.53 Å and 2 Sb at 2.71 Å, where Al had 2 As at 2.50 Å and 2 Sb at 2.63 Å. At a charge of 0, with two unpaired electrons and 84% of the atoms' spin on one Ta, it has 2 As at 2.57 Å and 2 Sb at 2.72 Å, where Al had 2 As at 2.50 Å and 2 Sb at 2.63 Å.", "These energies put the crystal 37 meV per atom above its competing phases of other formulas, so it is taken as level with them, which narrows the chemical potentials' range or fixes them.", "At a charge of 0 the defect can capture a hole from the valence-band top, which frees 0.67 eV. The atoms then move, by 1.8 amu^½ Å in mass-weighted distance, and give 0.13 eV to phonons, so the emission peaks at 0.54 eV. Of that relaxation, 0.04 eV is the correction for the cell's size, mostly for the ions' polarisation beyond it. The motion and its forces are only those within the cell. By the forces that set off that motion, the phonons' mean energy is 31 meV, and so the Huang–Rhys factor is 4.4. That makes the band 0.15 eV wide at half its height in the cold, and 0.21 eV at 300 K. The two states' parabolas cross 0.54 eV up, which is the classical barrier to capture without light. Any error in HSE06's gap passes into these energies. Stiff modes rule the phonons' mean energy, so the Huang–Rhys factor is a lower bound. This isn't the light of a transition within Ta's own d or f shells, which wasn't calculated. In our tests of an earlier version of this method in GaN, emission peaks were 0.15 to 0.9 eV too low, or 4 to 26% of its gap.", "Where Ta has a partly filled d or f shell, its levels are less sure, since r²SCAN misplaces such a shell. That near the valence-band top, and at so high a charge, (+2/+1) may not lie in the gap at all, given the error of the correction for the cell's size.", "With the Fermi level at the valence-band top, the formation energy is 6.58 eV at a charge of −2, 8.64 eV at −3 and 11.16 eV at −4. By these runs those charges are never stable, and in a larger cell the defect may not keep them.", "The level (+2/+1) lies inside r²SCAN's own valence band, and would leave the gap if it moved with that edge to HSE06's.", "The chemical potentials rest on energies at 0 K in r²SCAN+rVV10, by our DFT code, of the elements, the host and any competing phases, each relaxed within its symmetry and searched for lower magnetic states in small cells. Those phases were picked from lists of known and predicted crystals by earlier calculations and learned potentials' estimates, so one may have been missed. Unmeasured cells that seem to be only the host with a little of the guest weren't counted.", "The formation energy depends only on the difference between the two chemical potentials, and other pairs may give the same."], "on HSE06": ["Our DFT code then relaxed the perfect cell and seven of the defect's structures in HSE06, on the same lattice but without dispersion forces. The perfect cell's atoms moved by up to 0.01 Å, which gained 0.01 eV, and the defect's structures were given the same moves beforehand. The valence-band top and the gap of 1.34 eV are HSE06's by our DFT code for the crystal's own cell, whose atoms were relaxed likewise, but on a k-mesh and with its symmetry kept. That widened the gap by 0.01 eV.", "At each structure's end our DFT code searched for a lower electronic state, with the net spin free. The atoms were held in that search, so it can miss a state that is lower only once they have moved. For the states that count it found none more than 0.03 eV lower.", "With r²SCAN+rVV10, VASP also relaxed the states that are stable or nearly so in a larger supercell, of 96 atoms whose images lie 14.5 Å apart, and corrected them likewise. That changed their energies by −0.07 eV at +2, +0.05 eV at +1 and +0.05 eV at 0. In that cell they and the perfect crystal were last relaxed with four k-points in place of one, which by itself changed their energies by up to 0.07 eV. HSE06 wasn't run in that cell, and its energies at those charges are given the same changes. A still larger cell might move a level by up to as much again, either way. Any other charge takes the change of the nearest one that was repeated.", "As the Fermi level rises through the gap, the defect's charge goes from +2 to +1, then 0. (+2/+1) lies 0.06 eV above the valence-band top and 1.28 eV below the conduction-band bottom. (+1/0) lies 0.58 eV above the valence-band top and 0.76 eV below the conduction-band bottom. No negative state was found to be stable in the gap (though the crossing (0/−1) lies only 0.30 eV inside the conduction band).", "Counting from the valence-band top, the study from r²SCAN+rVV10's energies, in HSE06's gap of 1.33 eV on r²SCAN's structure, has (+2/+1) at 0.21 eV; (+1/0) at 0.67 eV.", "At a charge of +2, it has 2 As at 2.50 Å and 2 Sb at 2.67 Å, where Al had 2 As at 2.50 Å and 2 Sb at 2.62 Å. At a charge of +1, with one unpaired electron and 80% of the atoms' spin on one Ta, it has 2 As at 2.52 Å and 2 Sb at 2.69 Å, where Al had 2 As at 2.50 Å and 2 Sb at 2.62 Å. At a charge of 0, with two unpaired electrons and 75% of the atoms' spin on one Ta, it has 2 As at 2.55 Å and 2 Sb at 2.71 Å, where Al had 2 As at 2.50 Å and 2 Sb at 2.62 Å.", "The defect's own relaxation in HSE06 gained 0.01 eV at +2, 0.01 eV at +1, 0.01 eV at 0, 0.04 eV at −1, 0.01 eV at −2, 0.01 eV at −3 and 0.02 eV at −4.", "At a charge of +1 the defect can capture an electron from the conduction-band bottom, which frees 0.76 eV. The atoms then move, by 1.5 amu^½ Å in mass-weighted distance, and give 0.12 eV to phonons, so the emission peaks at 0.64 eV. Of that relaxation, 0.03 eV is the correction for the cell's size, mostly for the ions' polarisation beyond it. The motion and its forces are only those within the cell. By the forces that set off that motion, the phonons' mean energy is 32 meV, and so the Huang–Rhys factor is 3.7. That makes the band 0.15 eV wide at half its height in the cold, and 0.20 eV at 300 K. The two states' parabolas cross 0.85 eV up, which is the classical barrier to capture without light. Any error in HSE06's gap passes into these energies. Stiff modes rule the phonons' mean energy, so the Huang–Rhys factor is a lower bound. This isn't the light of a transition within Ta's own d or f shells, which wasn't calculated. This hybrid's light, as it's calculated here, wasn't checked against measurement.", "Where Ta has a partly filled d or f shell, its levels are less sure, since its starting structures and spins come from semilocal functionals, and a hybrid too can misplace such a shell. That near the valence-band top, and at so high a charge, (+2/+1) may not lie in the gap at all, given the error of the correction for the cell's size."], "on DD-RSH-CAM": ["Our DFT code then relaxed the perfect cell and seven of the defect's structures in DD-RSH-CAM, on the same lattice but without dispersion forces. The perfect cell's atoms moved by up to 0.01 Å, which gained 0.00 eV, and the defect's structures were given the same moves beforehand. The valence-band top and the gap of 1.42 eV are DD-RSH-CAM's by our DFT code for the crystal's own cell, whose atoms were relaxed likewise, but on a k-mesh and with its symmetry kept. That widened the gap by 0.01 eV. DD-RSH-CAM's share of exact exchange falls from 100% at short range to 11% at long range, which is the inverse of the crystal's electronic permittivity, and is half way between at 0.4 Å.", "At each structure's end our DFT code searched for a lower electronic state, with the net spin free. The atoms were held in that search, so it can miss a state that is lower only once they have moved. At a charge of −4 the state that counts is that search's, with two unpaired electrons, and lies 0.21 eV below the state with no net spin from which the search began, which is part of its gain on relaxing.", "With r²SCAN+rVV10, VASP also relaxed the states that are stable or nearly so in a larger supercell, of 96 atoms whose images lie 14.5 Å apart, and corrected them likewise. That changed their energies by −0.07 eV at +2, +0.05 eV at +1 and +0.05 eV at 0. In that cell they and the perfect crystal were last relaxed with four k-points in place of one, which by itself changed their energies by up to 0.07 eV. DD-RSH-CAM wasn't run in that cell, and its energies at those charges are given the same changes. A still larger cell might move a level by up to as much again, either way. Any other charge takes the change of the nearest one that was repeated.", "As the Fermi level rises through the gap, the defect's charge goes from +2 to +1, then 0. (+2/+1) lies 0.07 eV above the valence-band top and 1.35 eV below the conduction-band bottom. (+1/0) lies 0.57 eV above the valence-band top and 0.86 eV below the conduction-band bottom. No negative state was found to be stable in the gap (though the crossing (0/−1) lies only 0.24 eV inside the conduction band).", "Counting from the valence-band top, the study from r²SCAN+rVV10's energies, in HSE06's gap of 1.3 eV, has (+2/+1) at 0.21 eV; (+1/0) at 0.67 eV. That puts (+2/+1) 1.12 eV and (+1/0) 0.66 eV below HSE06's conduction-band bottom.", "At a charge of +2, it has 2 As at 2.50 Å and 2 Sb at 2.67 Å, where Al had 2 As at 2.50 Å and 2 Sb at 2.62 Å. At a charge of +1, with one unpaired electron and 81% of the atoms' spin on one Ta, it has 2 As at 2.52 Å and 2 Sb at 2.69 Å, where Al had 2 As at 2.50 Å and 2 Sb at 2.62 Å. At a charge of 0, with two unpaired electrons and 76% of the atoms' spin on one Ta, it has 2 As at 2.56 Å and 2 Sb at 2.71 Å, where Al had 2 As at 2.50 Å and 2 Sb at 2.62 Å.", "The defect's own relaxation in DD-RSH-CAM gained 0.01 eV at +2, 0.01 eV at +1, 0.01 eV at 0, 0.02 eV at −1, 0.01 eV at −2, 0.01 eV at −3 and 0.23 eV at −4.", "At a charge of +1 the defect can capture an electron from the conduction-band bottom, which frees 0.86 eV. The atoms then move, by 1.6 amu^½ Å in mass-weighted distance, and give 0.12 eV to phonons, so the emission peaks at 0.74 eV. Of that relaxation, 0.03 eV is the correction for the cell's size, mostly for the ions' polarisation beyond it. The motion and its forces are only those within the cell. By the forces that set off that motion, the phonons' mean energy is 32 meV, and so the Huang–Rhys factor is 3.8. That makes the band 0.15 eV wide at half its height in the cold, and 0.20 eV at 300 K. The two states' parabolas cross 1.1 eV up, which is the classical barrier to capture without light. Any error in DD-RSH-CAM's gap passes into these energies. Stiff modes rule the phonons' mean energy, so the Huang–Rhys factor is a lower bound. This isn't the light of a transition within Ta's own d or f shells, which wasn't calculated. This hybrid's light, as it's calculated here, wasn't checked against measurement.", "Where Ta has a partly filled d or f shell, its levels are less sure, since its starting structures and spins come from semilocal functionals, and a hybrid too can misplace such a shell. That near the valence-band top, and at so high a charge, (+2/+1) may not lie in the gap at all, given the error of the correction for the cell's size."]}, "run_times": ["HSE06 single point, with a search for lower states, in our DFT code, 2 runs (48 atoms): 80 to 148 s each on 8 vCPUs (AMD EPYC).", "HSE06 relaxation, with a search for lower states, in our DFT code, 8 runs (48 atoms): 55 to 1,055 s each on 8 vCPUs (AMD EPYC, Intel Xeon).", "HSE06 band edges of the host in our DFT code (4 atoms): 5 s on 16 vCPUs (AMD EPYC).", "HSE06 relaxation of the host's own cell in our DFT code (4 atoms): 9 s on 8 vCPUs (AMD EPYC).", "HSE06 band edges of the host in our DFT code (4 atoms): 7 s on 8 vCPUs (AMD EPYC).", "DD-RSH-CAM single point, with a search for lower states, in our DFT code, 2 runs (48 atoms): 116 to 219 s each on 8 vCPUs (AMD EPYC).", "DD-RSH-CAM relaxation, with a search for lower states, in our DFT code, 8 runs (48 atoms): 111 to 794 s each on 8 vCPUs (AMD EPYC, Intel Xeon).", "DD-RSH-CAM band edges of the host in our DFT code (4 atoms): 6 s on 16 vCPUs (AMD EPYC).", "DD-RSH-CAM relaxation of the host's own cell in our DFT code (4 atoms): 16 s on 8 vCPUs (Intel Xeon).", "DD-RSH-CAM band edges of the host in our DFT code (4 atoms): 11 s on 8 vCPUs (AMD EPYC).", "HSE06 single point of a reference in our DFT code, 2 runs (1 atoms): 11 to 13 s each on 8 vCPUs (AMD EPYC).", "r²SCAN+rVV10 single point, with a search for lower states, in our DFT code, 4 runs (48 atoms): 30 to 173 s each on 8 vCPUs (AMD EPYC, Intel Xeon).", "r²SCAN+rVV10 single point of a reference in our DFT code, 2 runs (1 atoms): 4 s each on 8 vCPUs (AMD EPYC).", "G₀W₀ of the host in our DFT code (4 atoms): 9 s on 16 vCPUs (AMD EPYC).", "G₀W₀ of a doped supercell in our DFT code (48 atoms): 40 s on 16 vCPUs (AMD EPYC)."]}